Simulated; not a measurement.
{"formula": "Gd2H2IBr3", "space_group": "P3m1", "property": "Bader charges", "method": {"name": "r²SCAN+rVV10, with Bader's analysis of the density", "program": "our DFT code", "known_error": "In our tests on over 100 crystals, our DFT code's and VASP's mean charges of an element differed by 0.01 e in the median, and by about 0.3 e at most, in perchlorates, where our DFT code's match a calculation with all the electrons."}, "notes": ["Sites are numbered by element in the order of the structure's list, and are given only where an element's atoms differ by 0.05 e or more.", "A Bader charge is not an oxidation state: in a salt it's usually smaller, and in an alloy it also counts how the atoms share the space.", "Our own script averages the atoms' charges, and gives any maximum of the density on a bond between two like atoms of a non-metal or metalloid to those atoms.", "The values leave out spin–orbit coupling.", "The remaining notes are on the crystal's structure and ground state.", "The gap of a halide in r²SCAN+rVV10 is typically 25 to 35% too narrow, by our tests.", "With spin–orbit coupling a gap in r²SCAN+rVV10 is usually too narrow, so it needn't be nearer the real one than the gap without.", "r²SCAN+rVV10 can choose the wrong magnetic order, or give one to a crystal that really has none."], "structure": {"cell": {"a": 3.906, "c": 14.34}, "sites": [["Gd", "1a", 0, 0, 0], ["Gd", "1a", 0, 0, 0.4834], ["H", "1b", "1/3", "2/3", 0.4836], ["H", "1c", "2/3", "1/3", 0.9974], ["I", "1b", "1/3", "2/3", 0.8489], ["Br", "1b", "1/3", "2/3", 0.1322], ["Br", "1c", "2/3", "1/3", 0.3508], ["Br", "1c", "2/3", "1/3", 0.6164]], "relaxed_in": "r²SCAN+rVV10", "starting_structure": "a calculated one from the Open Quantum Materials Database"}, "values": {"mean_charges_e": {"Gd": 1.89, "H": -0.61, "I": -0.58, "Br": -0.66}, "charges_of_unlike_sites_e": {"Gd1": 1.86, "Gd2": 1.92}, "mean_basin_volumes_Å3": {"Gd": 16.1, "H": 7.7, "I": 39.9, "Br": 34.0}}, "ground_state": {"method": "r²SCAN+rVV10", "program": "our DFT code", "energy_above_hull_meV_per_atom": 4, "magnetic_order": "antiferromagnetic"}, "run_times": {"this_property": ["Our DFT code, r²SCAN+rVV10 single point with Bader charges (16 atoms, 144 k-points, spin-polarised): 2.7 min on 16 vCPUs (Intel Xeon)."]}}